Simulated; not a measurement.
{"formula": "Mg4P6N12Te", "space_group": "I-43m", "property": "second-order optical susceptibility", "method": {"name": "r²SCAN perturbation theory to third order, for the electrons at low frequency with the ions held", "program": "The DFT code, with our own scripts for the figures over directions", "known_error": "In our tests on 17 crystals with gaps over 1.5 eV in r²SCAN, a main entry was typically 15% from the one measured with infrared light and at worst 3 times it, in NaNO₂, and small entries were far rougher."}, "notes": ["The response has local fields but no excitons, and keeps r²SCAN's own gap, which is about 5.5 eV on its k-mesh, though a mesh can miss the band edges.", "d is half of χ⁽²⁾, in Voigt's notation with x, y and z along a, b and c. Symmetry, and Kleinman's at low frequency, gives the entries that aren't listed, and all change sign in the inverted crystal.", "A powder's d is Kurtz and Perry's root mean square over orientations, which ignores phase matching. The largest d is a size, without its sign.", "Miller's ratio is the powder's d over the cube of the mean linear susceptibility.", "A direction in square brackets is a lattice vector's.", "The values leave out spin–orbit coupling.", "The remaining notes are on the crystal's structure and ground state.", "The gap in r²SCAN is typically 20 to 30% too narrow, by our tests.", "With spin–orbit coupling a gap in r²SCAN is usually too narrow, so it needn't be nearer the real one than the gap without."], "structure": {"cell": {"a": 8.411}, "sites": [["Mg", "8c", 0.1874, 0.1874, 0.1874], ["P", "12d", 0.25, 0.5, 0], ["N", "24g", 0.1451, 0.1451, 0.4256], ["Te", "2a", 0, 0, 0]], "relaxed_in": "r²SCAN", "starting_structure": "a guess, made by putting other elements into another crystal's structure, and relaxing or resizing it with learned potentials"}, "values": {"powder_d_pm_per_V": 2.39, "largest_d_with_pump_and_harmonic_polarised_alike_pm_per_V": 3.27, "light_polarised_for_that_d": "along [111]", "d_pm_per_V": {"d14": 2.83}, "refractive_index": 1.97, "miller_ratio_pm_per_V": 0.1}, "ground_state": {"method": "r²SCAN", "program": "dft", "energy_above_hull_meV_per_atom": 0, "magnetic_order": "none"}, "run_times": {"this_property": ["r²SCAN DFPT Raman tensors and χ⁽²⁾ with their ground state (23 atoms, 3×3×3 k-mesh, further k-points of its own for the field's response): 34 s on 16 vCPUs (AMD EPYC)."]}}